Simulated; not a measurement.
{"formula": "Ba2Au3Al", "space_group": "Pmm2", "property": "Bader charges", "method": {"name": "r²SCAN, with Bader's analysis of the density", "program": "our DFT code", "known_error": "In our tests on over 100 crystals, our DFT code's and VASP's mean charges of an element differed by 0.01 e in the median, and by about 0.3 e at most, in perchlorates, where our DFT code's match a calculation with all the electrons."}, "notes": ["Sites are numbered by element in the order of the structure's list, and are given only where an element's atoms differ by 0.05 e or more.", "A Bader charge is not an oxidation state: in a salt it's usually smaller, and in an alloy it also counts how the atoms share the space.", "Our own script averages the atoms' charges, and gives any maximum of the density on a bond between two like atoms of a non-metal or metalloid to those atoms.", "Electrons between the atoms, as in an electride, count as an atom's unless the density has a maximum there.", "The values leave out spin–orbit coupling."], "values": {"mean_charges_e": {"Ba": 1.31, "Au": -1.21, "Al": 1.02}, "charges_of_unlike_sites_e": {"Au1": -0.79, "Au2": -1.64, "Au3": -1.22}, "mean_basin_volumes_Å3": {"Ba": 27.0, "Au": 33.2, "Al": 17.3}}, "structure": {"cell": {"a": 4.427, "b": 4.705, "c": 8.2}, "sites": [["Ba", "1a", 0, 0, 0], ["Ba", "1b", 0, 0.5, 0.471], ["Au", "1c", 0.5, 0, 0.3264], ["Au", "1c", 0.5, 0, 0.6764], ["Au", "1d", 0.5, 0.5, 0.1193], ["Al", "1d", 0.5, 0.5, 0.8054]], "relaxed_in": "r²SCAN", "starting_structure": "a calculated one from the Alexandria database"}, "ground_state": {"method": "r²SCAN", "program": "our DFT code", "energy_above_hull_meV_per_atom": 43, "magnetic_order": "none"}, "run_times": {"this_property": ["Our DFT code, r²SCAN single point with Bader charges (6 atoms, 540 k-points): 28 s on 4 vCPUs (AMD EPYC)."]}}